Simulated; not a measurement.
{"formula": "Pd7P2Te", "space_group": "I4/mmm", "property": "band gap", "method": {"name": "HSE06, without phonons or spin–orbit coupling", "program": "dft", "known_error": "In our tests HSE06 closed several narrow gaps, of up to 0.3 eV, and an optical one of 0.75 eV. A zero can also be false where the real crystal has a lower symmetry."}, "notes": ["The calculation keeps the crystal's symmetry, so it could miss a gap that needs orbitals or charges to order, or atoms to pair."], "structure": {"cell": {"a": 4.009, "c": 19.82}, "sites": [["Pd", "2a", 0, 0, 0], ["Pd", "4d", 0, 0.5, 0.25], ["Pd", "8g", 0, 0.5, 0.1101], ["P", "4e", 0, 0, 0.1747], ["Te", "2b", 0, 0, 0.5]], "relaxed_in": "r²SCAN", "starting_structure": "a calculated one from the Alexandria database"}, "values": {"band_gap_eV": 0.0, "band_gap_with_spin_orbit_eV": null}, "ground_state": {"method": "r²SCAN", "program": "dft", "energy_above_hull_meV_per_atom": 67, "band_gap_eV": 0.0, "band_gap_with_spin_orbit_eV": 0.0, "magnetic_order": "none"}, "notes_on_the_results": {"notes": ["HSE06 with spin–orbit coupling wasn't run, since so plain a metal would have no gap with it either."]}, "run_times": {"this_property": ["HSE06 single point with band energies (10 atoms, 147 k-points, bands at 8 k-points): 30 s on 16 vCPUs (AMD EPYC).", "HSE06 single point (10 atoms, 147 k-points): 15 s on 16 vCPUs (AMD EPYC).", "Together these used 12 vCPU-minutes."]}}